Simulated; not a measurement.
{"formula": "Ce2EuS2F4", "space_group": "I4/mmm", "property": "Mössbauer parameters", "of": {"nucleus": "151Eu"}, "method": {"name": "r²SCAN", "program": "dft", "known_error": "In our tests its isomer shifts missed 26 measured ones by 1.3 mm/s on average, of a range of 14."}, "notes": ["The parameters are for atoms at rest. Velocities are for the γ ray of 21.54 keV. The coupling is eQVzz, for the ground level's tabulated quadrupole moment Q of +903 mb (Stone, IAEA, INDC(NDS)-0833, 2021).", "The isomer shift is against EuF₃, from the density at the nucleus by a straight line that is fitted to the measured shifts of 26 sites. It spreads the shifts of Eu(II) about half as widely again as they are measured. For Eu(III) it has held only in oxides and a fluoride. Beside Cl and Br, r²SCAN left that ion partly divalent, and its shift 4 mm/s too low. We haven't compared this nucleus's calculated couplings with measured ones.", "Spin–orbit coupling is left out, which can move the gradients at and beside Ce and Eu. In our tests it moved some heavy elements' by next to nothing, and Bi's in Bi₂Se₃ by over half.", "The gradients are those of the magnetic state, whose order, uneven filling of the orbitals or slight distortion can give a site a gradient or an asymmetry that the structure's symmetry forbids.", "In a metal, Eu that is really trivalent or of intermediate valence can come out too nearly divalent, with a shift that is several mm/s too low.", "The remaining notes are on the crystal's structure and ground state.", "r²SCAN leaves the 4f electron of trivalent Ce at the Fermi level, which can make an insulator a metal. A partly filled 4f shell has several states in r²SCAN, and a calculation can end in one that is up to 0.1 eV per atom above the lowest. r²SCAN can make the volume of a compound of divalent Eu 5% too small.", "r²SCAN can give a metal moments that are too large, or that the real one lacks, and can choose the wrong order."], "caution": "The crystal's structure or ground state is in some doubt; see the notes after the results.", "structure": {"cell": {"a": 4.019, "c": 19.703}, "sites": [["Ce", "4e", 0, 0, 0.343], ["Eu", "2a", 0, 0, 0], ["S", "4e", 0, 0, 0.196], ["F", "8g", 0, 0.5, 0.0716]], "relaxed_in": "r²SCAN", "starting_structure": "a calculated one, made by putting other elements into a structure from the Materials Project or the Crystallography Open Database and relaxing it with the learned potential PET-OMat"}, "values": {"sites": {"Eu": {"isomer_shift_mm_per_s": -12.0, "quadrupole_coupling_mm_per_s": -3.26, "Vzz_1e21_V_per_m2": -2.59, "asymmetry": 0.2, "Vzz_axis": "along c"}}}, "ground_state": {"method": "r²SCAN", "program": "dft", "energy_above_hull_meV_per_atom": 17, "magnetic_order": "ferromagnetic", "kind_of_order_is_decided_in_this_method": false}, "notes_on_the_results": {"notes": ["No hyperfine field is given, since in our tests at Eu and Gd its contact part was 3 to 8 times the whole measured field.", "The remaining notes are on the crystal's structure and ground state.", "The magnetic order is undecided, since the lowest states are too close to rank with confidence.", "A distortion to a lower symmetry strains the crystal by up to 0.2%, which is averaged out in the structure that is given.", "r²SCAN puts europium's filled 4f states too high, which often closes a gap, and then makes its magnetic order unreliable. In that functional the crystal's electrons nearly fill whole bands, so the real one may well be a semiconductor."]}, "run_times": {"this_property": ["r²SCAN single point with electric field gradients, 2 runs (9 atoms, spin-polarised): 82 s (1,152 k-points) and 3.7 min (2,700 k-points) on 16 vCPUs (AMD EPYC)."]}}